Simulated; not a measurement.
{"formula": "Ca2FeO3Cl", "space_group": "P4/nmm", "property": "relaxed structure and formation energy", "method": {"name": "r²SCAN+U (U = 2.5 eV on Fe)", "program": "dft", "known_error": "On oxides and halides with a U in our tests, it missed measured formation enthalpies by 0.03 eV per atom and volumes by 1% on average. Its competing phases and elements may have used any of our builds. Put on one zero, their energies agreed within 0.13 meV per atom in nine of ten, but about one magnetic run in fifty ended in another state."}, "notes": ["The hull is built from a list of measured and predicted phases of these elements, in the same method. Most of those were relaxed by a learned potential and then loosely by DFT, which in a few left the potential's cell as it was.", "The energies of the metals with a U, and of O₂, F₂ and Cl₂, each have a shift that is fitted to measured formation enthalpies.", "A label such as Ca1 counts that element's sites, in the structure's order.", "The formation energy is relative to fcc Ca, Fe's fitted energy, O₂'s fitted energy and Cl₂'s fitted energy.", "Our list of phases has no other structure of this formula, so none was compared.", "Its gap is called direct or indirect in the zone of the magnetic cell, which is twice as large as the crystal's primitive cell and folds its bands.", "In our tests on oxides, the gap in r²SCAN with a U missed measured ones by 0.5 eV on average, and was about as often too wide as too narrow.", "r²SCAN+U can choose the wrong magnetic order, or give one to a crystal that really has none."], "caution": "Some of these results are doubtful; see the notes after them.", "structure": {"origin_choice": 2, "cell": {"a": 3.831, "c": 13.763}, "sites": [["Ca", "2c", 0.25, 0.25, 0.0934], ["Ca", "2c", 0.25, 0.25, 0.3376], ["Fe", "2c", 0.25, 0.25, 0.7945], ["O", "2c", 0.25, 0.25, 0.932], ["O", "4f", 0.75, 0.25, 0.2302], ["Cl", "2c", 0.25, 0.25, 0.5791]], "relaxed_in": "r²SCAN+U (U = 2.5 eV on Fe)", "before_relaxation": {"source": "a measured one from the Crystallography Open Database", "space_group": "P4/nmm", "origin_choice": 2, "cell": {"a": 3.848, "c": 13.65}, "sites": [["Ca", "2c", 0.25, 0.25, 0.0945], ["Ca", "2c", 0.25, 0.25, 0.341], ["Fe", "2c", 0.25, 0.25, 0.7907], ["O", "2c", 0.25, 0.25, 0.9265], ["O", "4f", 0.75, 0.25, 0.2363], ["Cl", "2c", 0.25, 0.25, 0.5736]]}}, "values": {"formation_energy_eV_per_atom": -2.63, "energy_above_hull_meV_per_atom": 6, "band_gap_eV": 2.82, "gap_is_direct": false, "least_direct_gap_eV": 2.84, "density_g_per_cm3": 3.61, "volume_Å3_per_atom": 14.43, "magnetic_order": "antiferromagnetic", "kind_of_order_is_decided_in_this_method": true, "net_moment_μB_per_formula_unit": 0.0, "dimensions_of_bonding": 3, "is_polar": false, "nearest_neighbours_Å": {"Fe–O": 1.89, "Ca–O": 2.22, "Ca–Cl": 2.94}, "neighbours": {"Ca1": "9 O (1 at 2.22, 4 at 2.69 and 4 at 2.73 Å)", "Ca2": "4 O at 2.42 Å, 5 Cl (4 at 2.94 and 1 at 3.32 Å) and 4 Fe at 3.26 Å", "Fe": "5 O (1 at 1.89 and 4 at 1.95 Å) and 1 Cl at 2.97 Å", "O1": "1 Fe at 1.89 Å and 5 Ca (1 at 2.22 and 4 at 2.73 Å)", "O2": "2 Fe at 1.95 Å (160° apart) and 4 Ca (2 at 2.42 and 2 at 2.69 Å)", "Cl": "5 Ca (4 at 2.94 and 1 at 3.32 Å) and 1 Fe at 2.97 Å"}, "shortest_distances_of_other_pairs_Å": {"Ca–Fe": 3.12, "Ca–Ca": 3.36, "Fe–Fe": 3.83}, "lowest_mixture_of_other_formulas": [{"formula": "Ca2Fe2O5", "space_group": "Pnma", "share_of_atoms": 0.643, "formation_energy_eV_per_atom": -2.452, "structure_is_from": "the Materials Project"}, {"formula": "Ca4OCl6", "space_group": "P6_3mc", "share_of_atoms": 0.262, "formation_energy_eV_per_atom": -2.85, "structure_is_from": "the Materials Project"}, {"formula": "CaO", "space_group": "Fm-3m", "share_of_atoms": 0.095, "formation_energy_eV_per_atom": -3.293, "structure_is_from": "the Materials Project"}], "energy_above_that_mixture_meV_per_atom": 6}, "measured": ["Measured at an unlisted temperature: a = 3.848 Å and c = 13.650 Å (Parthé and Hu, Journal of Solid State Chemistry 174, 165, 2003; COD 1532064). The relaxed volume is 0.1% smaller. In the measured cell, the relaxed fractional coordinates put every atom within 0.09 Å of its measured place.", "The measured optical gap is 2.19 eV, from a direct-gap Tauc fit, at an unstated temperature, by optical absorption, taken here to be of the form with space group P4/nmm (May et al., Physical Review Materials, 2025).", "The measured magnetic order is antiferromagnetic, with k = (1/2, 1/2, 0), at 4 K, by neutron powder diffraction, on a polycrystal (May et al., Physical Review Materials, 2025).", "The measured ordered moment of its Fe atoms is 3.89 μB, at 4 K, by neutron diffraction, on a powder (May et al., Physical Review Materials, 2025).", "The measured Néel temperature is about 360 K, by Mössbauer spectroscopy, on a powder (May et al., Physical Review Materials, 2025).", "The measured direction of the moments is in the basal plane, at 4 K, by neutron powder diffraction, on a polycrystal (May et al., Physical Review Materials, 2025).", "A real order can be non-collinear, or repeat over a longer distance than any of the few arrangements that are calculated.", "An ordered moment that is measured by neutrons includes the orbital part, and in an antiferromagnet is lowered by zero-point fluctuations of the spins, while a calculated one is the spin within a sphere.", "Measured: volume 14.44 Å³/atom (diffraction)."], "notes_on_the_results": {"notes": ["A learned potential took the relaxation's first steps, and DFT finished it. Its relaxation looked for no distortion of lower symmetry, except any that an order of spins or orbitals brings. A separate calculation of its harmonic phonons, in the same method, gave an imaginary mode. That may mean that the crystal would distort at 0 K, but in a metal or a magnet it can also be only an error of that calculation. These values are for the structure as given.", "Through its 9 O, Ca1 shares faces with 5 Ca and 4 Fe, edges with 4 Ca, and corners with 8 Ca and 1 Fe. Through its 4 O and 5 Cl, Ca2 shares faces with 5 Ca and 4 Fe, edges with 4 Ca, and corners with 8 Ca and 1 Fe. Through its 5 O and 1 Cl, Fe shares faces with 8 Ca, and corners with 2 Ca and 4 Fe (Fe–O–Fe 160°).", "The relaxed crystal is itself among the listed phases, one from the Materials Project, and the Materials Project or the COD lists a sample in its space group.", "Occupations of the d shells' natural orbitals, out of 1 for each spin, with U = 2.5 eV on Fe: Fe, majority 1.00 × 3, 0.99, 0.98 and minority 0.29, 0.24, 0.15 × 2, 0.11."]}, "run_times": {"relaxation_and_ground_state": ["r²SCAN+U single point, 6 runs (14 atoms, spin-polarised): from 7 s (50 k-points) to 28 s (128 k-points, light settings) on 4 vCPUs (AMD EPYC), summing to 96 s.", "r²SCAN+U single point, 4 runs (28 atoms, 64 k-points, spin-polarised, light settings): 11 to 15 s each on 16 vCPUs (AMD EPYC), summing to 51 s.", "r²SCAN+U search for the lowest filling of the orbitals (14 atoms, 16 k-points, spin-polarised, light settings): 21 s on 4 vCPUs (AMD EPYC).", "r²SCAN+U relaxation, 4 runs (spin-polarised): from 8 s (14 atoms, 196 k-points, 2 steps) to 25 s (28 atoms, 100 k-points, 2 steps) on 16 vCPUs (AMD EPYC), summing to 79 s.", "r²SCAN+U single point (14 atoms, 128 k-points, light settings): 16 s on 4 vCPUs (AMD EPYC).", "r²SCAN+U single point with band energies, 2 runs (28 atoms, 100 k-points, spin-polarised): 23 s (bands at 8 k-points) and 38 s (bands at 39 k-points) on 16 vCPUs (AMD EPYC).", "Together these used 60 vCPU-minutes."]}}